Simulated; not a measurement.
{"formula": "RbLaPuCl6", "space_group": "P-31c", "property": "electric field gradients and quadrupole couplings", "method": {"name": "r²SCAN+U (U = 1 eV on Pu)", "program": "dft", "known_error": "In our tests on 74 crystals, none a known magnet or with a U, 83 quadrupole couplings lay typically 10% from the measured ones, but small ones can be far off, and in four salts with nearly degenerate d orbitals Fe's Mössbauer splittings were mostly 1.6 to 3 times too large."}, "notes": ["The gradients are for atoms at rest. Vzz is the tensor's principal value of largest size. A coupling is the size of eQVzz/h, for the isotope's tabulated quadrupole moment Q (Stone, IAEA, INDC(NDS)-0833, 2021).", "Spin–orbit coupling is left out, which can move the gradients at and beside Pu. In our tests it moved some heavy elements' by next to nothing, and Bi's in Bi₂Se₃ by over half.", "The gradients are those of the magnetic state, whose order, uneven filling of the orbitals or slight distortion can give a site a gradient or an asymmetry that the structure's symmetry forbids. Where it makes a site's atoms differ, the largest is given. An NQR line leaves out the hyperfine field of that order, which would split it.", "The remaining notes are on the crystal's structure and ground state.", "The ground state's two gaps alone don't show whether spin–orbit coupling has inverted the bands.", "With spin–orbit coupling a gap in r²SCAN+U is usually too narrow, unless the bands are inverted, so it needn't be nearer the real one than the gap without.", "r²SCAN+U can choose the wrong magnetic order, or give one to a crystal that really has none."], "caution": "The crystal's structure or ground state is in some doubt; see the notes after the results.", "structure": {"cell": {"a": 7.487, "c": 13.605}, "sites": [["Rb", "2b", 0, 0, 0], ["La", "2c", "1/3", "2/3", 0.25], ["Pu", "2d", "2/3", "1/3", 0.25], ["Cl", "12i", 0.0055, 0.3705, 0.136]], "relaxed_in": "r²SCAN+U (U = 1 eV on Pu)", "starting_structure": "a calculated one from the Alexandria database"}, "values": {"sites": {"Rb": {"Vzz_1e21_V_per_m2": 0.38, "asymmetry": 0.0, "isotope": "87Rb", "quadrupole_coupling_size_MHz": 1.22, "highest_NQR_line_MHz": 0.612}, "La": {"Vzz_1e21_V_per_m2": 2.6, "asymmetry": 0.0, "isotope": "139La", "quadrupole_coupling_size_MHz": 13.0, "highest_NQR_line_MHz": 2.78}, "Pu": {"Vzz_1e21_V_per_m2": null}, "Cl": {"Vzz_1e21_V_per_m2": -2.57, "asymmetry": 0.21, "Vzz_axis": "at 84° to its shortest bond (to La)", "isotope": "35Cl", "quadrupole_coupling_size_MHz": 5.08, "highest_NQR_line_MHz": 2.56}}}, "ground_state": {"method": "r²SCAN+U", "program": "dft", "energy_above_hull_meV_per_atom": 49, "magnetic_order": "ferromagnetic", "kind_of_order_is_decided_in_this_method": false}, "notes_on_the_results": {"notes": ["In 10²¹ V/m², Vzz comes out as +8.15 (asymmetry 0.00) at Pu. That isn't given as a value, since the f shell may be partly filled, and this calculation can't be relied on for which of its orbitals are filled.", "By Löwdin's projections, Cl's p orbital along the axis of Vzz holds 1.87 electrons, and the two across it 1.81 each on average. These counts move charge from anions to cations, so they compare only between sites with like neighbours, and to about 0.03 electron. In our tests an imbalance of under 0.2 electron followed the gradient poorly.", "The remaining notes are on the crystal's structure and ground state.", "The lowest calculated mixture of competing phases rests on the fitted energy of Pu, with which that metal's compounds can be off by 1 eV for each of its atoms. Alloys and other metal-rich compounds of Pu are left out in r²SCAN+U, and one of them might lower the mixture.", "The ground state's moments on plutonium are the spins alone, without the orbital moments that spin–orbit coupling brings. The real moments on plutonium, and their order, may be quite different, or they may vanish.", "The magnetic order is undecided, since the lowest states are too close to rank with confidence. The spins lie 7.5 Å or more apart and hardly couple, so they would be paramagnetic at all but the lowest temperatures.", "The electrons with a U may settle in several states, and this is the lowest that a search found in this cell."]}, "run_times": {"this_property": ["r²SCAN+U single point with electric field gradients (18 atoms, 75 k-points, spin-polarised): 43 s on 16 vCPUs (Intel Xeon).", "r²SCAN+U single point (18 atoms, 75 k-points, spin-polarised): 73 s on 16 vCPUs (Intel Xeon).", "Together these used 31 vCPU-minutes."]}}